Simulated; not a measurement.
{"formula": "C4H6CuN8", "space_group": "P2_1/c", "property": "one free layer's structure and bands, and the energy to peel it off the crystal", "method": {"name": "r²SCAN+rVV10, with HSE06 for the gap that is marked so", "program": "dft", "known_error": "Layers with moments or a Hubbard U are all but untested against measurement, and in our tests of r²SCAN+rVV10 on others its exfoliation energies lay within the wide scatter of measurements for three crystals and 35% under the one measurement for a fourth, the gaps of 11 monolayers were on average a fifth narrower than tunnelling spectra give on a substrate (which itself narrows them), and the ionisation energies of three dichalcogenides were within 0.15 eV of the usual values on a substrate, so that with the narrow gaps their affinities came out 0.4 to 0.6 eV too large, while wide-gap BN's ionisation energy was 1.5 eV too small. Those tests were all without HSE06."}, "notes": ["Energies are for each Å² that the layer has in the crystal.", "The layers touch through hydrogen atoms and may be held by hydrogen bonds, which hold none of the crystals in our tests.", "The layer's values leave out spin–orbit coupling.", "The free layer keeps the order of spins that it has within the crystal, and no other was tried.", "The shortest contact between the crystal's layers is N–H.", "The layer was relaxed with about 14 Å of vacuum between its images, keeping its symmetry, and wasn't tested for distortions or unstable vibrations. Its cell is converged to about 0.3% by its stress, with any steps made between relaxations in fixed cells.", "The space group and the ground state are the bulk crystal's, as are the sizes of the errors in the later notes, though their warnings about the method hold for the layer too.", "The remaining notes are on the crystal's structure and ground state.", "Without a U, the gap in r²SCAN+rVV10 of a compound with moments on an open d shell can be several times too narrow.", "r²SCAN+rVV10 can choose the wrong magnetic order, or give one to a crystal that really has none."], "caution": "Some of these results are doubtful; see the notes after them.", "structure": {"free_layer": {"layer_group_in_its_standard_setting": "p2_1/b11", "cell": {"a": 7.013, "b": 9.713, "gamma": 90.0}, "columns": ["element", "x", "y", "height_Å", "moment_within_its_sphere_μB"], "atoms": [["Cu", 0.0, 0.5, 0.0, 0.68], ["Cu", 0.5, 0.0, 0.0, 0.68], ["C", 0.0866, 0.0002, -1.543, 0.0], ["C", 0.5866, 0.4998, -1.543, 0.0], ["C", 0.1597, 0.2207, -0.921, 0.0], ["C", 0.6597, 0.2793, -0.921, 0.0], ["C", 0.3403, 0.7207, 0.921, 0.0], ["C", 0.8403, 0.7793, 0.921, 0.0], ["C", 0.4134, 0.5002, 1.543, 0.0], ["C", 0.9134, 0.9998, 1.543, 0.0], ["N", 0.4951, 0.5948, -1.862, 0.0], ["N", 0.9951, 0.9052, -1.862, 0.0], ["N", 0.0661, 0.598, -1.689, 0.03], ["N", 0.5661, 0.902, -1.689, 0.03], ["N", 0.2066, 0.096, -1.204, 0.0], ["N", 0.7066, 0.404, -1.204, 0.0], ["N", 0.1397, 0.337, -0.656, 0.03], ["N", 0.6397, 0.1631, -0.656, 0.03], ["N", 0.3603, 0.8369, 0.656, 0.03], ["N", 0.8603, 0.663, 0.656, 0.03], ["N", 0.2934, 0.596, 1.204, 0.0], ["N", 0.7934, 0.904, 1.204, 0.0], ["N", 0.4339, 0.098, 1.689, 0.03], ["N", 0.9339, 0.402, 1.689, 0.03], ["N", 0.0049, 0.0948, 1.862, 0.0], ["N", 0.5049, 0.4052, 1.862, 0.0], ["H", 0.0063, 0.5466, -2.466, 0.0], ["H", 0.5063, 0.9534, -2.466, 0.0], ["H", 0.2109, 0.596, -1.822, 0.0], ["H", 0.7109, 0.904, -1.822, 0.0], ["H", 0.0229, 0.6985, -1.729, 0.0], ["H", 0.5229, 0.8015, -1.729, 0.0], ["H", 0.4771, 0.1984, 1.729, 0.0], ["H", 0.9771, 0.3015, 1.729, 0.0], ["H", 0.2891, 0.096, 1.822, 0.0], ["H", 0.7891, 0.404, 1.822, 0.0], ["H", 0.4937, 0.0466, 2.466, 0.0], ["H", 0.9937, 0.4534, 2.466, 0.0]], "relaxed_in": "r²SCAN+rVV10"}, "bulk_crystal": {"cell": {"a": 6.709, "b": 9.668, "c": 6.736, "beta": 110.38}, "sites": [["Cu", "2a", 0, 0, 0], ["C", "4e", 0.1375, 0.2133, 0.4071], ["C", "4e", 0.2612, 0.505, 0.0179], ["N", "4e", 0.1141, 0.1667, 0.9052], ["N", "4e", 0.1482, 0.0826, 0.3792], ["N", "4e", 0.2788, 0.5922, 0.5501], ["N", "4e", 0.3565, 0.5941, 0.1282], ["H", "4e", 0.2956, 0.6905, 0.6088], ["H", "4e", 0.3075, 0.5959, 0.4107], ["H", "4e", 0.3938, 0.5317, 0.6522]], "relaxed_in": "r²SCAN+rVV10", "starting_structure": "a measured one from the Crystallography Open Database"}}, "values": {"exfoliation_energy_meV_per_Å2": 16.6, "exfoliation_energy_meV_per_atom": 28, "layer_band_gap_eV": 1.95, "layer_gap_is_direct": true, "layer_least_direct_gap_within_one_spin_eV": 2.04, "layer_valence_top_at": "Γ", "layer_conduction_bottom_at": "Γ", "layer_band_gap_hse06_eV": 4.07, "layer_ionisation_energy_eV": 5.8, "layer_electron_affinity_eV": 3.85, "layer_magnetic_order": "ferromagnetic", "layer_net_moment_μB_per_formula_unit": 1.0, "layer_thickness_between_outermost_nuclei_Å": 4.93, "layer_strain_when_freed_percent": {"least": 0.5, "greatest": 4.1}, "layer_spacing_in_the_crystal_Å": 6.29, "shortest_contact_between_layers_Å": 2.18}, "ground_state": {"method": "r²SCAN+rVV10", "program": "dft", "energy_above_hull_meV_per_atom": 222, "magnetic_order": "ferromagnetic", "kind_of_order_is_decided_in_this_method": false}, "notes_on_the_results": {"notes": ["The edges of the layer's gap belong to opposite spins.", "Where the edges lie is less sure than the gap, since other valleys may come close.", "In HSE06, by the DFT code, at the same positions and without spin–orbit coupling, the layer's gap is 4.07 eV. The crystal's gap in HSE06 is 3.87 eV.", "The remaining notes are on the crystal's structure and ground state.", "The magnetic order is undecided, since the lowest states are too close to rank with confidence.", "The gap depends on the order: in r²SCAN+rVV10 and on the same k-points, another state, with opposed spins and no net moment, has a gap that is 0.08 eV wider."]}, "run_times": {"this_property": ["r²SCAN+rVV10 single point, 14 runs (38 atoms, spin-polarised): from 9 s to 23 s (both of those: 60 k-points) on 16 vCPUs (AMD EPYC), summing to 3.7 min.", "r²SCAN+rVV10 relaxation in a fixed cell, 10 runs (38 atoms, spin-polarised): from 20 s (12 k-points, cell with vacuum, 5 steps) to 49 s (60 k-points, 12 steps) on 16 vCPUs (AMD EPYC), summing to 5.3 min.", "r²SCAN+rVV10 single point with band energies, 2 runs (38 atoms, 12 k-points, spin-polarised, cell with vacuum): 38 s (bands at 29 k-points) and 39 s (bands at 16 k-points) on 16 vCPUs (AMD EPYC).", "HSE06 single point with band energies (38 atoms, 4 k-points, bands at 1 k-point, spin-polarised, cell with vacuum): 48 s on 32 vCPUs (AMD EPYC).", "HSE06 single point with band energies (38 atoms, 3×3×3 k-mesh, bands at 1 k-point, spin-polarised): 44 s on 16 vCPUs (AMD EPYC).", "Together these used 3.4 vCPU-hours."]}}